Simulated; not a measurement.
{"formula": "Gd3Pt2In3", "space_group": "P-62m", "property": "magnetic ground state among collinear orders", "method": {"name": "r²SCAN", "program": "dft", "known_error": "On compounds whose moments are Gd's in our tests, it told rightly whether a magnet has a net moment or is an antiferromagnet in 74 of 88, and gave a net moment to 14 of the 68 antiferromagnets. Its competing phases and elements may have used any of our builds. Put on one zero, their energies agreed within 0.13 meV per atom in nine of ten, but about one magnetic run in fifty ended in another state."}, "notes": ["The moments are spins alone, and a site's is that within a sphere whose radius is about 0.4 of its atom's shortest bond.", "The values with spin–orbit coupling rest on a further run, with no atom moved and the spins started along c. All the others leave it out.", "r²SCAN can choose the wrong magnetic order in a metal."], "caution": "Some of these results are doubtful; see the notes after them.", "values": {"magnetic_order": "antiferromagnetic", "kind_of_order_is_decided_in_this_method": true, "net_moment_μB_per_formula_unit": 0.0, "site_moments_μB": {"Gd": [7.08, -7.08]}, "with_spin_orbit": {"sizes_of_spin_moments_μB": {"Gd": 7.05}}, "without_it_on_the_same_k_points": {"sizes_of_spin_moments_μB": {"Gd": 7.08}}, "list_of_orders": [{"order": "the ground state's order (spins opposed in all of the Gd–Gd pairs at 3.69 Å, 2/3 at 4.00 Å and none at 5.63 Å)", "energy_meV_per_magnetic_atom": -8.7}, {"order": "spins opposed in none of the Gd–Gd pairs at 3.69 Å, 1/3 at 4.00 Å and 2/3 at 5.63 Å", "energy_meV_per_magnetic_atom": -1.1}, {"order": "parallel spins", "energy_meV_per_magnetic_atom": 0}, {"order": "spins opposed in none of the Gd–Gd pairs at 3.69 Å, 2/3 at 4.00 Å and 2/3 at 5.63 Å", "energy_meV_per_magnetic_atom": 2.0}]}, "structure": {"cell": {"a": 7.709, "c": 3.704}, "sites": [["Gd", "3f", 0.4207, 0, 0], ["Pt", "2d", "1/3", "2/3", 0.5], ["In", "3g", 0.7693, 0, 0.5]], "relaxed_in": "r²SCAN", "starting_structure": "a calculated one from the Open Quantum Materials Database"}, "ground_state": {"method": "r²SCAN", "program": "dft", "energy_above_hull_meV_per_atom": 26}, "notes_on_the_results": {"notes": ["By their coarse meshes of k-points, the list's energies can be several meV off.", "Spins are opposed in all of the Gd–Gd pairs at 3.70 Å and in 2/3 at 4.00 Å.", "This is the lowest state found from seven collinear starts. The list's distances and energies, per Gd, are from rougher runs with fewer k-points, on the structure relaxed from parallel spins. With the two compared states relaxed and with the full k-points, this state lies 10.4 meV per Gd below parallel spins. The list leaves out further states, from +3.6 up.", "By our own fit to the orders' energies, the couplings compete. So a non-collinear order, which this search leaves out, is likely to be lower."]}}